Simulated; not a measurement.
{"formula": "ScPt5Ga", "space_group": "P4/mmm", "property": "orbital make-up of the electronic states", "method": {"name": "r²SCAN, with Löwdin's projections of the states", "program": "our DFT code", "known_error": "In our tests on 61 crystals, our DFT code and VASP agreed within 0.05 eV on a centre and 1 point on a share nine times in ten, but another choice of orbitals often changes a share by 10 to 60% of itself, and typically moves a centre by 0.1 eV, or by 0.3 for an early metal's d and 0.7 for a metal's p."}, "notes": ["Our DFT code projects the states on free atoms' orbitals, made orthogonal by Löwdin's method, and our own script averages over energy, so counts and shares are approximate.", "A shell's centre is the mean energy of the middle 80% of its filled states, over all its element's atoms, and its marks are the means around their 10% and 90% points. Its count includes its share of the bonds, so a formally empty shell has one too.", "Energies are from the Fermi level, and states are counted down to −12 eV, or −17 for Sc 3d, Ga 4s and Ga 4p. A shell may have gaps between its marks, so its centre is a mean and needn't be a level. Weight in a distant band can pull a mark far out, and the centre too.", "Densities of states are of both spins, and are converged to about 5%, except beside narrow peaks and in dips. Those at the Fermi level are averaged over about 0.1 eV, so beside a steep edge they take in its tail.", "The rest of the states lies in shells that aren't named, such as most elements' outer s, or in no orbital, as between the atoms. Most metals' empty p shells aren't projected on, so their neighbours' counts and shares take in part of that weight.", "The d shell of Sc is wide enough to take in part of the neighbours' states, so its weight in the filled states and at the Fermi level can be too high.", "These states are calculated without spin–orbit coupling, which would split Pt 5d."], "values": {"filled_shells": {"Sc 3d": {"electrons_per_atom": 1.8, "centre_eV": -2.85, "lower_mark_eV": -5.4, "upper_mark_eV": -0.4}, "Pt 5d": {"electrons_per_atom": 9.0, "centre_eV": -3.02, "lower_mark_eV": -5.2, "upper_mark_eV": -0.9}, "Ga 4s": {"electrons_per_atom": 1.2, "centre_eV": -7.26, "lower_mark_eV": -9.3, "upper_mark_eV": -2.0}, "Ga 4p": {"electrons_per_atom": 2.4, "centre_eV": -3.73, "lower_mark_eV": -6.7, "upper_mark_eV": -0.6}}, "states_at_the_fermi_level_per_eV_per_atom": 0.59, "mean_states_per_eV_per_atom_in_ranges_from_the_fermi_level": {"−1.5 to 0 eV": 0.99, "−0.3 to 0 eV": 0.79, "0 to 0.3 eV": 0.4, "0 to 1.5 eV": 0.18}, "shares_at_the_fermi_level_percent": {"Pt 5d": 72, "Sc 3d": 7, "Ga 4p": 6, "Ga 4s": 1, "the rest": 13}, "states_at_the_fermi_level_per_eV_per_atom_of_its_element": {"Sc 3d": 0.3, "Pt 5d": 0.6, "Ga 4s": 0.058, "Ga 4p": 0.25}}, "structure": {"cell": {"a": 3.96, "c": 7.204}, "sites": [["Sc", "1a", 0, 0, 0], ["Pt", "1c", 0.5, 0.5, 0], ["Pt", "4i", 0, 0.5, 0.2799], ["Ga", "1d", 0.5, 0.5, 0.5]], "relaxed_in": "r²SCAN", "starting_structure": "a calculated one from the Alexandria database"}, "ground_state": {"method": "r²SCAN", "program": "our DFT code", "energy_above_hull_meV_per_atom": 33, "magnetic_order": "none"}, "notes_on_the_results": {"notes": ["Within 1.5 eV of the Fermi level the density of states, per eV and atom and averaged over about 0.1 eV, is highest (1.68) at −1.45 eV. Within 1.5 eV of the Fermi level it is lowest (0.062) at +1.15 eV."]}, "run_times": {"this_property": ["Our DFT code, r²SCAN single point with density of states (7 atoms, 405 k-points, 2,601-point k-mesh for the density of states): 23 s on 4 vCPUs (AMD EPYC)."]}}